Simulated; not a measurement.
{"formula": "La3Rh9B2As", "space_group": "P-3m1", "property": "orbital make-up of the electronic states", "method": {"name": "r²SCAN, with Löwdin's projections of the states", "program": "our DFT code", "known_error": "In our tests on 61 crystals, our DFT code and VASP agreed within 0.05 eV on a centre and 1 point on a share nine times in ten, but another choice of orbitals often changes a share by 10 to 60% of itself, and typically moves a centre by 0.1 eV, or by 0.3 for an early metal's d and 0.7 for a metal's p."}, "notes": ["Our DFT code projects the states on free atoms' orbitals, made orthogonal by Löwdin's method, and our own script averages over energy, so counts and shares are approximate.", "A shell's centre is the mean energy of the middle 80% of its filled states, over all its element's atoms, and its marks are the means around their 10% and 90% points. Its count includes its share of the bonds, so a formally empty shell has one too.", "Energies are from the Fermi level, and states are counted down to −12 eV, or −17 for La 5d, B 2p, As 4s and As 4p. A shell may have gaps between its marks, so its centre is a mean and needn't be a level. Weight in a distant band can pull a mark far out, and the centre too.", "Densities of states are of both spins, and are converged to about 5%, except beside narrow peaks and in dips. Those at the Fermi level are averaged over about 0.1 eV, so beside a steep edge they take in its tail.", "The rest of the states lies in shells that aren't named, such as most elements' outer s, or in no orbital, as between the atoms. Most metals' empty p shells aren't projected on, so their neighbours' counts and shares take in part of that weight.", "The d shell of La is wide enough to take in part of the neighbours' states, so its weight in the filled states and at the Fermi level can be too high.", "The f shell of La is empty in the free atom, so its count is mixed in from other states, and its weight in the filled states and at the Fermi level depends much on the projection."], "values": {"filled_shells": {"La 5d": {"electrons_per_atom": 2.0, "centre_eV": -2.61, "lower_mark_eV": -4.9, "upper_mark_eV": -1.0}, "La 4f": {"electrons_per_atom": 0.2, "centre_eV": -1.91, "lower_mark_eV": -3.8, "upper_mark_eV": -0.9}, "Rh 4d": {"electrons_per_atom": 8.3, "centre_eV": -2.28, "lower_mark_eV": -4.6, "upper_mark_eV": -0.7}, "B 2p": {"electrons_per_atom": 2.3, "centre_eV": -4.37, "lower_mark_eV": -6.0, "upper_mark_eV": -1.7}, "As 4s": {"electrons_per_atom": 1.4, "centre_eV": -12.8, "lower_mark_eV": -12.9, "upper_mark_eV": -9.7}, "As 4p": {"electrons_per_atom": 3.4, "centre_eV": -4.99, "lower_mark_eV": -6.2, "upper_mark_eV": -2.0}}, "states_at_the_fermi_level_per_eV_per_atom": 0.4, "mean_states_per_eV_per_atom_in_ranges_from_the_fermi_level": {"−1.5 to 0 eV": 1.18, "−0.3 to 0 eV": 0.85, "0 to 0.3 eV": 0.15, "0 to 1.5 eV": 0.37}, "shares_at_the_fermi_level_percent": {"Rh 4d": 91, "La 5d": 2, "B 2p": 1, "the rest": 5}, "states_at_the_fermi_level_per_eV_per_atom_of_its_element": {"La 5d": 0.047, "La 4f": 0.007, "Rh 4d": 0.61, "B 2p": 0.022, "As 4s": 0.002, "As 4p": 0.027}}, "structure": {"cell": {"a": 6.177, "c": 7.559}, "sites": [["La", "1a", 0, 0, 0], ["La", "2d", "1/3", "2/3", 0.3313], ["Rh", "3e", 0.5, 0, 0], ["Rh", "6i", 0.1788, 0.8212, 0.6831], ["B", "2d", "1/3", "2/3", 0.8558], ["As", "1b", 0, 0, 0.5]], "relaxed_in": "r²SCAN", "starting_structure": "a calculated one from the Alexandria database"}, "ground_state": {"method": "r²SCAN", "program": "our DFT code", "energy_above_hull_meV_per_atom": 43, "magnetic_order": "none"}, "notes_on_the_results": {"notes": ["Within 1.5 eV of the Fermi level the density of states, per eV and atom and averaged over about 0.1 eV, is highest (2.58) at −1.35 eV. Within 1.5 eV of the Fermi level it is lowest (0.086) at +0.25 eV."]}, "run_times": {"this_property": ["Our DFT code, r²SCAN single point with density of states (15 atoms, 245 k-points, 1,296-point k-mesh for the density of states): 65 s on 16 vCPUs (Intel Xeon)."]}}